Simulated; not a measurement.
{"subject": "Diffusion of one Fe adatom on monolayer 1T-HfS₂", "series": ["Adatoms on monolayer 1T-HfS₂, in which the adatom changes", "Fe adatoms on free-standing monolayers, in which the monolayer changes"], "substrate": "The cell has Hf₁₆S₃₂ and one adatom, in 14.53 × 14.53 Å at 60°, and is 18.4 Å high. The sheet is free-standing, with no atom held, and its unstrained r²SCAN+rVV10 lattice constant is 3.634 Å. The clean slab was relaxed in each semilocal method, also from one random shake, which found nothing lower by over 0.02 eV.", "method": {"r²SCAN+rVV10": "Plane-wave PAW in the DFT code, with a cutoff of 510 eV (the middle of a smooth one), 2 × 2 k-points centred on Γ, Gaussian smearing of 0.01 eV extrapolated to zero, and a dipole correction. Spin is collinear, with a free moment. Each site and saddle is converged to 0.03 eV/Å on DFT's own forces, and each saddle's DFT curvature along its path is negative or nearly zero, unless a doubt says otherwise. Forces had an SCF tolerance of 1e-6 eV an atom, which is looser than the default. Each energy had the default, and the program's search for lower electronic states.", "rev-vdW-DF2": "Converged in the same way at its own lattice constant (-0.1%), with a cutoff of 420 eV. Its points began at r²SCAN+rVV10's, and it had no search of its own for other sites or paths.", "PBEsol": "Converged in the same way at its own lattice constant (-1.0%), with a cutoff of 420 eV. Its points began at r²SCAN+rVV10's, and it had no search of its own for other sites or paths.", "HSE06+D3(BJ)": "Single points on r²SCAN+rVV10's structures, at 420 eV, with the search for lower electronic states. D3 has its published weights, under which its coefficients can jump along a path, so the barriers are HSE06's without it. Only each route's highest saddle was repeated.", "search": "The learned potential PET-OMat-S v1.0.0, corrected to this case's 15 r²SCAN+rVV10 points, proposed the structures. From 8 unlike places it found 2 sites and traced 2 paths between sites. Exchange with the surface's atoms isn't covered. Every energy here is DFT's, but which sites a saddle joins, and the stability of each point in other directions, rest on that corrected potential.", "left_out": "The energies have no zero-point or thermal part, and no spin–orbit coupling. The cell is neutral, and the surface has no defects but those named."}, "known_errors": ["Against 87 measured barriers on flat faces, mostly of metals, r²SCAN+rVV10's median error is 26% (0.08 eV), more often too high than too low, which misses our mark of 20%. Between cases that share an adatom or a substrate and differ by over 0.1 eV, it has the right order in 169 of 186 pairs, with a mean error of 47% of the mean difference. The measurements have errors too, and those of different laboratories sometimes differ severalfold. Only 9 of them aren't on metals (Ge(001), Si(001), TiO2(110), graphene), and there the median error is 31% (0.09 eV), or 26% in PBEsol.", "Against 26 measured adsorption energies of metal atoms, nearly all on metals, r²SCAN+rVV10's median error is 26% (0.53 eV; always guessing the measured median gives 15%), and it binds too strongly in 21. That misses our mark of 10%.", "A harder search from other starts, begun on another potential, was made for 10 random cases of this sort. It changed 1 of 8 barriers by over 0.03 eV (+0.03 eV), and 1 more had a value in only one of the searches. Rearranged structures are only met by chance, and it met one over 0.1 eV below the usual search's lowest in none of those cases. In one its lowest site was 0.4 eV (15%) higher.", "In 5 random cases on sheets, a wider cell changed barriers by a mean of 0.01 eV (2% of their mean size) and at most 0.02 eV, and adsorption energies by a mean of 0.03 eV (1% of their mean size) and at most 0.08 eV. In 1 case the larger cell gave no barrier."], "meanings": "An adsorption energy is from the clean slab and the free atom, and is negative where the atom binds. A barrier for hopping is the highest saddle on the lowest route that was found from the adatom's lowest site to a copy of it, less that site's energy. A structure counts as rearranged, and not as a site, if an atom of the slab has left its place, or if the adatom lies over 2 Å below where it would touch the slab from above (by covalent radii).", "doubts": ["Some of these results are doubtful; see the notes after them."], "energies_eV": {"barrier for hopping, in the easiest direction": {"r²SCAN+rVV10": 1.168, "rev-vdW-DF2": 1.247, "PBEsol": 1.42, "HSE06": 0.779}, "adsorption energy": {"r²SCAN+rVV10": -3.613, "rev-vdW-DF2": -3.883, "PBEsol": -4.674, "HSE06+D3(BJ)": -2.634}}, "agreement_between_methods": ["The barrier for hopping spans 0.641 eV among these 4 methods, or 56% of their mean size.", "The adsorption energy spans 2.040 eV among these 4 methods, or 55% of their mean size.", "They agree on the sign of each energy that more than one of them gives."], "rates_per_second": {"about": "At 25, 100, 250 and 400 °C, for crossing one copy of that saddle from the site that its barrier counts from, by transition-state theory with no tunnelling or recrossing. Every method takes r²SCAN+rVV10's prefactors, which treat the adatom alone, on a held slab, as a quantum harmonic oscillator. The prefactors haven't been checked against measurements, and an error of 0.1 eV in a barrier changes a rate 49-fold at 25 °C and 5.6-fold at 400 °C.", "hopping, in the easiest direction": {"prefactor": "6.2e12, 6.2e12, 6.1e12, 6.1e12 (from vibrations of 5.4, 7.0 and 7.0 THz at the site, and 5.2 and 8.2 THz across the saddle)", "r²SCAN+rVV10": "1.1e-7, 1.0e-3, 3.4e1, 1.1e4", "rev-vdW-DF2": "5.2e-9, 8.9e-5, 5.9e0, 2.8e3", "PBEsol": "6.2e-12, 4.1e-7, 1.3e-1, 1.4e2", "HSE06": "4.2e-1, 1.9e2, 1.9e5, 8.9e6", "fastest_over_slowest": "6.8e10, 4.5e8, 1.5e6, 6.3e4"}}, "routes_in_r²SCAN+rVV10": {"barrier for hopping, in the easiest direction": "Routes of this height span the whole plane. On the corrected potential one of them has 2 moves, of 2.1 and 2.1 Å, and advances by (-3.6, 0.0) Å."}, "sites_and_saddles_in_r²SCAN+rVV10": {"lowest site": {"place": "the site above a chalcogen of the lower plane", "nearest_neighbours_A": "3 S at 2.22, 3 Hf at 2.84", "height_over_the_clean_slab's_outermost_atom_A": 0.53, "most_displaced_atom_of_the_slab": "S, by 0.10 Å", "adatom's_Bader_charge_e": 0.56, "adatom's_Hirshfeld_moment_muB": 2.46, "cell's_moment_muB": 2.0, "highest_filled_and_lowest_empty_level_at_the_sampled_k_points_from_the_vacuum_eV": {"r²SCAN+rVV10": [-5.72, -4.84], "HSE06+D3(BJ)": [-5.64, -4.62]}, "atoms_around_the_adatom_A": "Fe 0.00 0.00 0.00; S -1.88 -1.09 -0.47; S 1.88 -1.09 -0.47; S 0.00 2.17 -0.47; Hf 0.00 -2.06 -1.95; Hf -1.78 1.03 -1.95; Hf 1.79 1.03 -1.96; S 0.00 0.00 -3.46"}, "saddle of the hop": {"energy_over_the_lowest_site_eV": 1.168, "place": "1.0 Å from the site above Hf", "nearest_neighbours_A": "2 S at 2.18, 1 Hf at 2.68", "height_over_the_clean_slab's_outermost_atom_A": 0.94, "most_displaced_atom_of_the_slab": "S, by 0.17 Å", "adatom's_Bader_charge_e": 0.74, "adatom's_Hirshfeld_moment_muB": 2.98, "cell's_moment_muB": 3.5, "adatom's_rough_share_of_the_motion_along_the_path": 0.91, "atoms_around_the_adatom_A": "Fe 0.00 0.00 0.00; S 1.98 0.10 -0.91; S -1.98 0.10 -0.91; Hf 0.00 -0.98 -2.49; S 0.00 -2.99 -0.92; S 0.00 3.19 -0.90; Hf -1.83 2.23 -2.41; Hf 1.83 2.23 -2.41; S 0.00 1.16 -3.81"}, "other site 1": {"energy_over_the_lowest_site_eV": 0.662, "place": "the site above Hf", "nearest_neighbours_A": "3 S at 2.25, 1 Hf at 2.42", "height_over_the_clean_slab's_outermost_atom_A": 0.72, "most_displaced_atom_of_the_slab": "Hf, by 0.27 Å", "adatom's_Bader_charge_e": 0.66, "adatom's_Hirshfeld_moment_muB": 2.61, "cell's_moment_muB": 2.0, "highest_filled_and_lowest_empty_level_at_the_sampled_k_points_from_the_vacuum_eV": {"r²SCAN+rVV10": [-5.06, -4.74]}, "atoms_around_the_adatom_A": "Fe 0.00 0.00 0.00; S 0.00 -2.13 -0.72; S -1.85 1.07 -0.72; S 1.85 1.07 -0.72; Hf 0.00 0.00 -2.42; S -3.61 -2.08 -0.71; S 3.61 -2.08 -0.71; S 0.00 4.17 -0.71; Hf 1.84 -3.15 -2.18; Hf 3.65 -0.01 -2.18; Hf -3.65 -0.01 -2.18; Hf -1.83 -3.15 -2.18; Hf 1.81 3.17 -2.18; Hf -1.81 3.17 -2.18; S 1.89 -1.09 -3.67; S -1.89 -1.09 -3.67; S 0.00 2.18 -3.67"}}, "clean_surface": {"band_edges_on_a_Γ_centred_3x3_mesh_from_the_vacuum_eV": {"r²SCAN+rVV10": [-6.71, -5.08], "HSE06+D3(BJ)": [-7.02, -4.89]}, "the_same_at_the_k_points_of_the_adatom's_runs,_which_can_miss_the_edges": {"r²SCAN+rVV10": [-6.71, -5.08], "HSE06+D3(BJ)": [-7.02, -4.89]}}, "free_atom": {"moment_muB": {"r²SCAN+rVV10": 4.0, "rev-vdW-DF2": 4.0, "PBEsol": 4.0, "HSE06+D3(BJ)": 4.0}}, "notes_on_the_results": {"doubts": ["In r²SCAN+rVV10 the saddle of the hop has partly filled or nearly touching levels, so the energy and moment there may depend on the cell and the k-mesh, and no polaron was sought.", "For the saddle of the hop, the program warned in HSE06+D3(BJ) of excitonic instability.", "For the saddle of the hop, the program warned in HSE06+D3(BJ) that the state's uneven filling of the k-points may be an artefact of exact exchange.", "In HSE06+D3(BJ) the saddle of the hop has partly filled or nearly touching levels, so the energy and moment there may depend on the cell and the k-mesh, and no polaron was sought.", "In r²SCAN+rVV10 and HSE06+D3(BJ) the spin differs between a site and its saddle. The barrier assumes that it changes freely, and a crossing of the two states elsewhere on the path could lie higher."]}, "run_times": ["r²SCAN+rVV10 scan of a sheet's lattice constant in the DFT code (3 atoms): 15 s on 8 vCPUs (AMD EPYC).", "r²SCAN+rVV10 relaxation of a clean slab (48 atoms): 100 s on 16 vCPUs (AMD EPYC).", "search for sites and paths on the learned potential PET-OMat-S v1.0.0 (49 atoms): 63 s on 8 vCPUs (AMD EPYC).", "r²SCAN+rVV10 single points that steer the search in the DFT code, 3 runs (49 atoms): 14 to 23 s each on one H100.", "search for sites and paths on the learned potential PET-OMat-S v1.0.0, corrected to the DFT points so far, 2 runs (49 atoms): 71 to 129 s each on 8 vCPUs (AMD EPYC).", "r²SCAN+rVV10 points that settle a minimum, and its search for lower states, in the DFT code, 2 runs (49 atoms): 32 to 35 s each on one H100.", "r²SCAN+rVV10 points that settle a saddle, and its search for lower states, in the DFT code (49 atoms): 40 s on one H100.", "r²SCAN+rVV10 single point of a clean slab, with the search for lower states, in the DFT code (48 atoms): 133 s on 16 vCPUs (AMD EPYC).", "r²SCAN+rVV10 states of a free atom in the DFT code (1 atoms): 74 s on 8 vCPUs (AMD EPYC).", "r²SCAN+rVV10 single point of a clean slab, for its band edges, in the DFT code (48 atoms): 9 s on one H200.", "r²SCAN+rVV10 single points for the adatom's vibrations in the DFT code, 2 runs (49 atoms): 33 to 48 s each on one H100.", "rev-vdW-DF2 scan of a sheet's lattice constant in the DFT code (3 atoms): 22 s on 8 vCPUs (AMD EPYC).", "rev-vdW-DF2 relaxation of a clean slab, 2 runs (48 atoms): 21 to 74 s each on 16 vCPUs (AMD EPYC).", "rev-vdW-DF2 single point of a clean slab, with the search for lower states, in the DFT code (48 atoms): 48 s on 16 vCPUs (AMD EPYC).", "rev-vdW-DF2 states of a free atom in the DFT code (1 atoms): 234 s on 8 vCPUs (AMD EPYC).", "rev-vdW-DF2 points that settle a minimum, and its search for lower states, in the DFT code (49 atoms): 55 s on one H100.", "rev-vdW-DF2 points that settle a saddle, and its search for lower states, in the DFT code (49 atoms): 34 s on one H100.", "PBEsol scan of a sheet's lattice constant in the DFT code (3 atoms): 12 s on 8 vCPUs (AMD EPYC).", "PBEsol relaxation of a clean slab, 2 runs (48 atoms): 11 to 49 s each on 16 vCPUs (AMD EPYC).", "PBEsol single point of a clean slab, with the search for lower states, in the DFT code (48 atoms): 43 s on 16 vCPUs (AMD EPYC).", "PBEsol states of a free atom in the DFT code (1 atoms): 20 s on 8 vCPUs (AMD EPYC).", "PBEsol points that settle a minimum, and its search for lower states, in the DFT code (49 atoms): 27 s on one H100.", "PBEsol points that settle a saddle, and its search for lower states, in the DFT code (49 atoms): 30 s on one H100.", "HSE06+D3(BJ) single point of a clean slab, with the search for lower states, in the DFT code (48 atoms): 32 s on one H200.", "HSE06+D3(BJ) states of a free atom in the DFT code (1 atoms): 105 s on 8 vCPUs (AMD EPYC 9755).", "HSE06+D3(BJ) single point of a clean slab, for its band edges, in the DFT code (48 atoms): 13 s on one H200.", "HSE06+D3(BJ) single points, with the search for lower states, in the DFT code (49 atoms): 92 s on one H100."]}